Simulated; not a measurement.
{"formula": "Zn2InSbO6", "space_group": "R3", "property": "electric field gradients and quadrupole couplings", "method": {"name": "r²SCAN", "program": "dft", "known_error": "In our tests on 74 crystals, 83 quadrupole couplings of various elements lay typically 10% from the measured ones, and within 25% four times in five, though small ones can be far off."}, "notes": ["The gradients are for atoms at rest. Vzz is the tensor's principal value of largest size. A coupling is the size of eQVzz/h, for the isotope's tabulated quadrupole moment Q (Stone, IAEA, INDC(NDS)-0833, 2021). A site's number counts its element's sites in the structure's order.", "Spin–orbit coupling is left out, which can move the gradients at and beside In and Sb. In our tests it moved some heavy elements' by next to nothing, and Bi's in Bi₂Se₃ by over half.", "The remaining notes are on the crystal's structure and ground state.", "The gap of an oxide of Zn, Cd, In or tetravalent Sn in r²SCAN is often half the real one."], "caution": "Some of these results are doubtful; see the notes after them.", "structure": {"cell": {"a": 5.281, "c": 14.074}, "sites": [["Zn", "3a", 0, 0, 0], ["Zn", "3a", 0, 0, 0.4951], ["In", "3a", 0, 0, 0.218], ["Sb", "3a", 0, 0, 0.7113], ["O", "9b", 0.0022, 0.7089, 0.6197], ["O", "9b", 0.0271, 0.339, 0.7808]], "relaxed_in": "r²SCAN", "starting_structure": "a calculated one, made by putting other elements into a structure from the Materials Project or the Crystallography Open Database and relaxing it with the learned potential PET-OMat"}, "values": {"sites": {"Zn1": {"Vzz_1e21_V_per_m2": 6.52, "asymmetry": 0.0, "isotope": "67Zn", "quadrupole_coupling_size_MHz": 19.2, "highest_NQR_line_MHz": 5.77}, "Zn2": {"Vzz_1e21_V_per_m2": 4.66, "asymmetry": 0.0, "isotope": "67Zn", "quadrupole_coupling_size_MHz": 13.7, "highest_NQR_line_MHz": 4.12}, "In": {"Vzz_1e21_V_per_m2": 2.35, "asymmetry": 0.0, "isotope": "115In", "quadrupole_coupling_size_MHz": 43.8, "highest_NQR_line_MHz": 7.3}, "Sb": {"Vzz_1e21_V_per_m2": 0.56, "asymmetry": 0.0, "Vzz_axis": "along c", "isotope": "121Sb", "quadrupole_coupling_size_MHz": 7.31, "highest_NQR_line_MHz": 2.19}, "O1": {"Vzz_1e21_V_per_m2": 6.66, "asymmetry": 0.88, "isotope": "17O", "quadrupole_coupling_size_MHz": 4.12, "highest_NQR_line_MHz": 1.11}, "O2": {"Vzz_1e21_V_per_m2": 8.63, "asymmetry": 0.66, "isotope": "17O", "quadrupole_coupling_size_MHz": 5.34, "highest_NQR_line_MHz": 1.5}}}, "ground_state": {"method": "r²SCAN", "program": "dft", "energy_above_hull_meV_per_atom": 13, "magnetic_order": "none"}, "notes_on_the_results": {"notes": ["By Löwdin's projections, Sb's p orbital along the axis of Vzz holds 0.60 electrons, and the two across it 0.60 each on average. These counts move charge from anions to cations, so they compare only between sites with like neighbours, and to about 0.03 electron. In our tests an imbalance of under 0.2 electron followed the gradient poorly.", "Where the asymmetry is near 1, Vzz's sign and axis say little."]}, "run_times": {"this_property": ["r²SCAN single point with electric field gradients (10 atoms, 7×7×7 k-mesh): 17 s on 4 vCPUs (AMD EPYC).", "r²SCAN single point (10 atoms, 7×7×7 k-mesh): 20 s on 4 vCPUs (AMD EPYC).", "Together these used 2.5 vCPU-minutes."]}}